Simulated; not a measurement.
{"subject": "A step of wet etching: the Si–O bond of Si(NH₂)₃–OSiH₃, attacked in water by F⁻ with NH₄⁺, with 3 further water molecules", "context": "The cluster is a free molecule that stands for one site of silicon oxynitride, with no lattice to hold it. The etchant is met in ammonium fluoride. Clusters and etchants are crossed systematically, so this needn't be a workable etch, and one step's rate isn't a film's etch rate.", "cluster_smiles": "N[Si:1](N)(N)[O:2][SiH3]", "etchant_smiles": "[F-:3].[NH4+]", "numbered_atoms": "1 is the centre, 2 leaves it, and 3 or an atom like it attacks. Protons on N, O, S and halogens are free to move, so the names are of the starting forms.", "total_charge": 0, "method": {"search": "A learned potential (OrbMol-v2), with a correction for the solvent that we fitted to DFT, searched at random for the complexes, intermediates and saddles, with protons passing directly or by way of the other molecules. It kept only paths on which the named etchant breaks the named bond, though a water may bind the centre too, and which leave the cluster's other bonds whole. So an attack by another of the molecules, on another bond or on a capping group may be faster. Most of that search ran on a quicker network that we taught to copy the potential, which then refined the lowest. All structures are closed shells, so no path by way of radicals, or of the solid's own electrons and holes, was searched.", "structures_and_vibrations": "B3LYP-D4 in PySCF, in a C-PCM continuum of water with SMD's radii (but at least 2 Å for metals), then converged the lowest candidates, followed each saddle downhill to both its ends by relaxations in short steps, and gave the vibrations, by differences of its forces. Its basis is def2-SVP on H to F, and def2-TZVP on heavier atoms without the main groups' f functions, with diffuse functions on N, chalcogens and halogens. Every structure, vibration and energy here is from DFT or beyond. ", "energies": "Final energies are single points by PySCF, in the def2-TZVPD basis with density fitting, in SMD's continuum of water at 25 °C, with SMD18's radii for Br and I and at least 2 Å for each metal. Elements past Kr have def2's scalar-relativistic core potentials, and there is no other relativity, no spin–orbit coupling and no counterpoise correction. The second continuum is C-PCM, with 1.2 times the van der Waals radii (1.32 Å for H, and at least 2.4 Å for metals) and no surface tensions. The values in a vacuum are on the same structures. There most ions with two or more negative charges don't bind their last electrons, which only the basis holds in. CCSD(T) is a composite estimate of its basis limit in a vacuum, with ωB97M-V's solvation energy added: Hartree–Fock in quadruple zeta, MP2's correlation extrapolated from triple and quadruple zeta (both by PySCF), and Psi4's DLPNO-CCSD(T) less its local MP2 in triple zeta, with its normal cut-offs, but for a tight one on pairs and looser ones on triples. The bases are jun-cc-pV(n+d)Z for H, B to F and Al to Cl, cc-pwCVnZ for the d block, and aug-cc-pwCVnZ less its highest diffuse shell for the heavier p block, with core potentials from Cu on. The d block's outer cores and the heavier p block's d shells are correlated, and other cores are frozen. On 14 small reactions of ours, the local approximation was 0.014 eV (0.6% of their mean size) from canonical CCSD(T) on average, and at most 0.04 eV (3%), and bound every complex a little too weakly.", "charges_and_bond_orders": "Charges, Wiberg's bond orders (both in intrinsic atomic orbitals) and frontier levels are ωB97M-V's in SMD. Atoms are numbered by their lines in that point's own structure, and angles are in degrees.", "free_energies": "A free energy adds to each method's energy the zero-point and thermal terms of a rigid rotor and harmonic oscillator, with Grimme's free-rotor entropy for soft modes, at 1 mol/L. Each state is the lowest arrangement that was found for it, with no symmetry number or entropy of conformers, so values are for one bond. Changes of conformer and of hydrogen bonds, the moves of protons away from an intermediate's centre or within the reactants' and products' complexes, and a metal's uptake of water are all taken to be fast.", "barriers_and_rates": "The barrier is the largest rise in free energy along the path, from the separate reactants, their complex, or any intermediate that is reached before that rise's top. B3LYP-D4, with estimated thermal terms, judges which minima off the path are so reached. But where such a minimum seemed deep enough to raise the barrier, and its way in lay within about 30 kJ/mol of that top, ωB97M-V at 25 °C settles it for all methods. Every method's barrier is along the path that is lowest by ωB97M-V, which needn't be its own lowest. Rates are Eyring's, with no tunnelling or recrossing. The continuum is that of pure water at 25 °C at every temperature, which is a rough stand-in for a hot or concentrated bath, and its own entropy is counted in the energy. Bringing molecules together costs a gas's entropy here, so a barrier from the separate reactants probably grows too fast with temperature, by roughly 15 kJ/mol in 100 K, and these rates give no reliable activation energy."}, "known_errors": "These calculations missed their check against measurements, in every method. On 31 measured rates of molecules in water, ωB97M-V's barriers are 13 kJ/mol (17%) off on average, which is over a hundredfold in rate. It orders 49 of 53 clearly different pairs of molecules' rates rightly, but its differences are about as far off as the measured ones are large. Against 19 etch rates of Si, Ge and their compounds, each taken as one site's barrier, it's 27 kJ/mol (30%) off, and orders only 16 of 21 clear pairs rightly, so it doesn't predict selectivities. Its 22 activation energies are 30 kJ/mol (51%) too low on average. No molecule tested an oxidation, fluoride's attack on Si, or any bond of Si or Ge but Si–O, and nothing tested HfO₂, ZrO₂, a low-k film or any III–V compound but AlN. For Si–O bonds, ωB97M-V's barriers are 13 kJ/mol (19%) too high on average for four methylsiloxanes with H₃O⁺ and OH⁻, but 30 (30%) too low against six etch rates of silica. In our own tests, three new searches in place of the one, with an earlier and less thorough way of following them up, moved 102 barriers by 4 kJ/mol (6%) on average, 13 of them by over 10, and by at most 26. Converging and vibrating the structures again in a triple-zeta basis on every atom moved 21 smaller cases' barriers by 1.2 kJ/mol (1.4%) on average, and by at most 4. The forces leave out the grid's response. Adding it, on a finer grid, moved 34 structures' free energies by 0.3 kJ/mol on average (0.4% of a typical barrier), and by at most 3.", "separate_reactants": {"about": "The zero of every level is the cluster alone at 1 mol/L, and the etchant together with its waters at 1 mol/L, each in the continuum. That leaves out the coming together of F⁻ and NH₄⁺ from a dilute bath, whose free energy is −6 kJ/mol by ωB97M-V at 1 mol/L, from three waters round each. The etchant's waters are arranged as in a further search, for forms with fewer hydrogen bonds, whose softer vibrations lower the free energy. ", "cluster": {"centre": "Si2", "centre's_charge": 1.79, "centre's_neighbours": [{"atoms": "Si2–O5", "group": "O(Si), which leaves", "length_ang": 1.659, "bond_order": 0.67, "charge": -1.03, "hydrogen_bonds_accepted": 0}, {"atoms": "Si2–N1", "group": "NH₂", "length_ang": 1.719, "bond_order": 0.79, "charge": -1.06, "hydrogen_bonds_accepted": 0, "angle_from_the_leaving_atom": 104}, {"atoms": "Si2–N3", "group": "NH₂", "length_ang": 1.704, "bond_order": 0.83, "charge": -1.06, "hydrogen_bonds_accepted": 0, "angle_from_the_leaving_atom": 118}, {"atoms": "Si2–N4", "group": "NH₂", "length_ang": 1.715, "bond_order": 0.81, "charge": -1.06, "hydrogen_bonds_accepted": 0, "angle_from_the_leaving_atom": 103}], "highest_filled_eV": -9.337, "lowest_empty_eV": 0.83}, "etchant_with_its_waters": {"molecules": "F⁻ + NH₄⁺ + 3 H₂O", "highest_filled_eV": -11.274, "imaginary_modes_counted_as_real_per_cm": ["50i", "33i", "23i", "15i"]}}, "mechanism": "associative: the centre takes a new group, and the bond breaks afterwards", "lowest_path_found": [{"point": "the reactants' complex", "molecules": "Si₂H₉N₃O + F⁻ + NH₄⁺ + 3 H₂O", "free_energy_at_25_C_kJ_per_mol": {"ωB97M-V": 45.5, "PBE0-D3(BJ)": 32.1, "r²SCAN-D4": 35.3, "LC-ωPBE-D3(BJ)": 45.7, "ωB97M-V in C-PCM": 42.1}, "energy_without_thermal_terms_by_ωB97M-V_kJ_per_mol": -38.3, "centre": "Si2", "centre's_charge": 1.8, "centre's_neighbours": [{"atoms": "Si2–O5", "group": "O(Si), which leaves", "length_ang": 1.648, "bond_order": 0.71, "charge": -1.01, "hydrogen_bonds_accepted": 0}, {"atoms": "Si2–N1", "group": "NH₂", "length_ang": 1.71, "bond_order": 0.82, "charge": -1.03, "hydrogen_bonds_accepted": 1, "angle_from_the_leaving_atom": 104}, {"atoms": "Si2–N3", "group": "NH₂", "length_ang": 1.729, "bond_order": 0.77, "charge": -1.02, "hydrogen_bonds_accepted": 1, "angle_from_the_leaving_atom": 113}, {"atoms": "Si2–N4", "group": "NH₂", "length_ang": 1.727, "bond_order": 0.78, "charge": -1.03, "hydrogen_bonds_accepted": 1, "angle_from_the_leaving_atom": 113}], "imaginary_modes_counted_as_real_per_cm": ["10i"]}, {"point": "saddle 1", "what": "Between the two ends of its descents, Si2–O11 forms and H29 moves from O11 to N8.", "unstable_mode_per_cm": "46i", "that_mode_mostly_changes": ["Si2–O11"], "free_energy_at_25_C_kJ_per_mol": {"ωB97M-V": 67.1, "PBE0-D3(BJ)": 64.2, "r²SCAN-D4": 63.6, "LC-ωPBE-D3(BJ)": 67.6, "ωB97M-V in C-PCM": 71.2}, "energy_without_thermal_terms_by_ωB97M-V_kJ_per_mol": -8.6, "centre": "Si2", "centre's_charge": 1.8, "centre's_neighbours": [{"atoms": "Si2–O5", "group": "O(Si), which leaves", "length_ang": 1.629, "bond_order": 0.73, "charge": -1.01, "hydrogen_bonds_accepted": 0}, {"atoms": "Si2–N1", "group": "NH₂", "length_ang": 1.694, "bond_order": 0.87, "charge": -1.04, "hydrogen_bonds_accepted": 0, "angle_from_the_leaving_atom": 118}, {"atoms": "Si2–N3", "group": "NH₂", "length_ang": 1.715, "bond_order": 0.81, "charge": -1.02, "hydrogen_bonds_accepted": 1, "angle_from_the_leaving_atom": 112}, {"atoms": "Si2–N4", "group": "NH₃", "length_ang": 1.843, "bond_order": 0.56, "charge": -0.8, "hydrogen_bonds_accepted": 0, "angle_from_the_leaving_atom": 100}, {"atoms": "Si2–O11", "group": "OH₂", "length_ang": 2.652, "bond_order": 0.11, "charge": -0.8, "hydrogen_bonds_accepted": 0, "angle_from_the_leaving_atom": 82}]}, {"point": "intermediate 1", "what": "an adduct", "molecules": "Si₂H₁₁N₃O₂ + F⁻ + NH₄⁺ + 2 H₂O", "free_energy_at_25_C_kJ_per_mol": {"ωB97M-V": 9.3, "PBE0-D3(BJ)": 5.8, "r²SCAN-D4": 0.0, "LC-ωPBE-D3(BJ)": 9.2, "ωB97M-V in C-PCM": 12.4}, "energy_without_thermal_terms_by_ωB97M-V_kJ_per_mol": -76.8, "centre": "Si2", "centre's_charge": 1.76, "centre's_neighbours": [{"atoms": "Si2–O5", "group": "O(Si), which leaves", "length_ang": 1.759, "bond_order": 0.55, "charge": -1.02, "hydrogen_bonds_accepted": 1}, {"atoms": "Si2–N1", "group": "NH₂", "length_ang": 1.723, "bond_order": 0.81, "charge": -1.04, "hydrogen_bonds_accepted": 0, "angle_from_the_leaving_atom": 94}, {"atoms": "Si2–N3", "group": "NH₂", "length_ang": 1.762, "bond_order": 0.72, "charge": -1.01, "hydrogen_bonds_accepted": 1, "angle_from_the_leaving_atom": 93}, {"atoms": "Si2–N4", "group": "NH₃", "length_ang": 2.071, "bond_order": 0.36, "charge": -0.77, "hydrogen_bonds_accepted": 0, "angle_from_the_leaving_atom": 179}, {"atoms": "Si2–O11", "group": "OH", "length_ang": 1.672, "bond_order": 0.7, "charge": -0.95, "hydrogen_bonds_accepted": 0, "angle_from_the_leaving_atom": 96}], "imaginary_modes_counted_as_real_per_cm": ["3i"]}, {"point": "saddle 2", "what": "Between the two ends of its descents, H24 moves from N8 to N3.", "unstable_mode_per_cm": "1073i", "that_mode_mostly_changes": ["N8–H24", "N3–H24"], "free_energy_at_25_C_kJ_per_mol": {"ωB97M-V": 24.3, "PBE0-D3(BJ)": 14.7, "r²SCAN-D4": 6.4, "LC-ωPBE-D3(BJ)": 20.1, "ωB97M-V in C-PCM": 27.3}, "energy_without_thermal_terms_by_ωB97M-V_kJ_per_mol": -52.6, "centre": "Si2", "centre's_charge": 1.77, "centre's_neighbours": [{"atoms": "Si2–O5", "group": "O(Si), which leaves", "length_ang": 1.742, "bond_order": 0.56, "charge": -1.02, "hydrogen_bonds_accepted": 1}, {"atoms": "Si2–N1", "group": "NH₂", "length_ang": 1.713, "bond_order": 0.85, "charge": -1.03, "hydrogen_bonds_accepted": 0, "angle_from_the_leaving_atom": 94}, {"atoms": "Si2–N3", "group": "NH₃", "length_ang": 1.82, "bond_order": 0.59, "charge": -0.88, "hydrogen_bonds_accepted": 0, "angle_from_the_leaving_atom": 91}, {"atoms": "Si2–N4", "group": "NH₃", "length_ang": 2.048, "bond_order": 0.38, "charge": -0.77, "hydrogen_bonds_accepted": 0, "angle_from_the_leaving_atom": 179}, {"atoms": "Si2–O11", "group": "OH", "length_ang": 1.658, "bond_order": 0.73, "charge": -0.95, "hydrogen_bonds_accepted": 0, "angle_from_the_leaving_atom": 97}], "other_changing_bonds": [{"atoms": "N3–H24", "length_ang": 1.276, "bond_order": 0.46}, {"atoms": "N8–H24", "length_ang": 1.334, "bond_order": 0.41}], "other_imaginary_modes_counted_as_real_per_cm": ["30i"]}, {"point": "intermediate 2", "what": "an adduct", "molecules": "Si₂H₁₂N₃O₂⁺ + F⁻ + NH₃ + 2 H₂O", "free_energy_at_25_C_kJ_per_mol": {"ωB97M-V": -7.6, "PBE0-D3(BJ)": -13.2, "r²SCAN-D4": -17.9, "LC-ωPBE-D3(BJ)": -9.9, "ωB97M-V in C-PCM": -4.6}, "energy_without_thermal_terms_by_ωB97M-V_kJ_per_mol": -96.2, "centre": "Si2", "centre's_charge": 1.79, "centre's_neighbours": [{"atoms": "Si2–O5", "group": "O(Si), which leaves", "length_ang": 1.663, "bond_order": 0.66, "charge": -1.03, "hydrogen_bonds_accepted": 0}, {"atoms": "Si2–N1", "group": "NH₂", "length_ang": 1.727, "bond_order": 0.8, "charge": -1.02, "hydrogen_bonds_accepted": 1, "angle_from_the_leaving_atom": 120}, {"atoms": "Si2–N3", "group": "NH₃", "length_ang": 1.956, "bond_order": 0.46, "charge": -0.77, "hydrogen_bonds_accepted": 0, "angle_from_the_leaving_atom": 91}, {"atoms": "Si2–N4", "group": "NH₃", "length_ang": 1.981, "bond_order": 0.42, "charge": -0.76, "hydrogen_bonds_accepted": 0, "angle_from_the_leaving_atom": 90}, {"atoms": "Si2–O11", "group": "OH", "length_ang": 1.644, "bond_order": 0.77, "charge": -0.96, "hydrogen_bonds_accepted": 0, "angle_from_the_leaving_atom": 116}]}, {"point": "saddle 3", "what": "Between the two ends of its descents, Si2–F7 forms.", "unstable_mode_per_cm": "92i", "that_mode_mostly_changes": ["Si2–F7"], "free_energy_at_25_C_kJ_per_mol": {"ωB97M-V": 34.0, "PBE0-D3(BJ)": 37.6, "r²SCAN-D4": 28.8, "LC-ωPBE-D3(BJ)": 38.4, "ωB97M-V in C-PCM": 34.4}, "energy_without_thermal_terms_by_ωB97M-V_kJ_per_mol": -54.3, "centre": "Si2", "centre's_charge": 1.81, "centre's_neighbours": [{"atoms": "Si2–O5", "group": "O(Si), which leaves", "length_ang": 1.673, "bond_order": 0.67, "charge": -1.01, "hydrogen_bonds_accepted": 0}, {"atoms": "Si2–N1", "group": "NH₃", "length_ang": 1.98, "bond_order": 0.43, "charge": -0.75, "hydrogen_bonds_accepted": 0, "angle_from_the_leaving_atom": 88}, {"atoms": "Si2–N3", "group": "NH₂", "length_ang": 1.728, "bond_order": 0.77, "charge": -1.07, "hydrogen_bonds_accepted": 0, "angle_from_the_leaving_atom": 106}, {"atoms": "Si2–N4", "group": "NH₃", "length_ang": 1.967, "bond_order": 0.44, "charge": -0.76, "hydrogen_bonds_accepted": 0, "angle_from_the_leaving_atom": 88}, {"atoms": "Si2–F7", "group": "F", "length_ang": 2.618, "bond_order": 0.09, "charge": -0.68, "hydrogen_bonds_accepted": 2, "angle_from_the_leaving_atom": 78}, {"atoms": "Si2–O11", "group": "OH", "length_ang": 1.686, "bond_order": 0.69, "charge": -0.94, "hydrogen_bonds_accepted": 0, "angle_from_the_leaving_atom": 149}]}, {"point": "intermediate 3", "what": "an adduct", "molecules": "Si₂H₁₂N₃O₂F + NH₃ + 2 H₂O", "free_energy_at_25_C_kJ_per_mol": {"ωB97M-V": -14.8, "PBE0-D3(BJ)": -12.5, "r²SCAN-D4": -21.6, "LC-ωPBE-D3(BJ)": -10.8, "ωB97M-V in C-PCM": -17.4}, "energy_without_thermal_terms_by_ωB97M-V_kJ_per_mol": -111.2, "centre": "Si2", "centre's_charge": 1.79, "centre's_neighbours": [{"atoms": "Si2–O5", "group": "O(Si), which leaves", "length_ang": 1.748, "bond_order": 0.57, "charge": -1.04, "hydrogen_bonds_accepted": 0}, {"atoms": "Si2–N1", "group": "NH₂", "length_ang": 1.805, "bond_order": 0.65, "charge": -1.01, "hydrogen_bonds_accepted": 1, "angle_from_the_leaving_atom": 92}, {"atoms": "Si2–N3", "group": "NH₃", "length_ang": 1.986, "bond_order": 0.42, "charge": -0.75, "hydrogen_bonds_accepted": 0, "angle_from_the_leaving_atom": 89}, {"atoms": "Si2–N4", "group": "NH₃", "length_ang": 1.972, "bond_order": 0.43, "charge": -0.74, "hydrogen_bonds_accepted": 0, "angle_from_the_leaving_atom": 90}, {"atoms": "Si2–F7", "group": "F", "length_ang": 1.747, "bond_order": 0.47, "charge": -0.65, "hydrogen_bonds_accepted": 0, "angle_from_the_leaving_atom": 90}, {"atoms": "Si2–O11", "group": "OH", "length_ang": 1.756, "bond_order": 0.57, "charge": -0.91, "hydrogen_bonds_accepted": 1, "angle_from_the_leaving_atom": 179}]}, {"point": "saddle 4", "what": "Between the two ends of its descents, Si2–O5 breaks.", "unstable_mode_per_cm": "63i", "that_mode_mostly_changes": ["Si2–O5"], "free_energy_at_25_C_kJ_per_mol": {"ωB97M-V": 44.4, "PBE0-D3(BJ)": 45.8, "r²SCAN-D4": 33.6, "LC-ωPBE-D3(BJ)": 49.9, "ωB97M-V in C-PCM": 45.7}, "energy_without_thermal_terms_by_ωB97M-V_kJ_per_mol": -40.0, "centre": "Si2", "centre's_charge": 1.84, "centre's_neighbours": [{"atoms": "Si2–O5", "group": "O(Si), which leaves", "length_ang": 2.781, "bond_order": 0.09, "charge": -1.05, "hydrogen_bonds_accepted": 2}, {"atoms": "Si2–N1", "group": "NH₃", "length_ang": 1.933, "bond_order": 0.47, "charge": -0.76, "hydrogen_bonds_accepted": 0, "angle_from_the_leaving_atom": 80}, {"atoms": "Si2–N3", "group": "NH₃", "length_ang": 1.921, "bond_order": 0.47, "charge": -0.75, "hydrogen_bonds_accepted": 0, "angle_from_the_leaving_atom": 72}, {"atoms": "Si2–N4", "group": "NH₂", "length_ang": 1.72, "bond_order": 0.78, "charge": -1.07, "hydrogen_bonds_accepted": 0, "angle_from_the_leaving_atom": 173}, {"atoms": "Si2–F7", "group": "F", "length_ang": 1.681, "bond_order": 0.53, "charge": -0.62, "hydrogen_bonds_accepted": 0, "angle_from_the_leaving_atom": 75}, {"atoms": "Si2–O11", "group": "OH", "length_ang": 1.666, "bond_order": 0.72, "charge": -0.96, "hydrogen_bonds_accepted": 0, "angle_from_the_leaving_atom": 82}], "other_imaginary_modes_counted_as_real_per_cm": ["19i"]}, {"point": "the products' complex", "molecules": "SiH₉N₃OF⁺ + SiH₃O⁻ + NH₃ + 2 H₂O", "free_energy_at_25_C_kJ_per_mol": {"ωB97M-V": 1.9, "PBE0-D3(BJ)": -1.8, "r²SCAN-D4": -10.6, "LC-ωPBE-D3(BJ)": 4.0, "ωB97M-V in C-PCM": 4.9}, "energy_without_thermal_terms_by_ωB97M-V_kJ_per_mol": -78.8, "centre": "Si2", "centre's_charge": 1.83, "centre's_neighbours": [{"atoms": "Si2–O5", "group": "O(Si), which leaves", "length_ang": 3.609, "bond_order": 0, "charge": -1.04, "hydrogen_bonds_accepted": 3}, {"atoms": "Si2–N1", "group": "NH₃", "length_ang": 1.923, "bond_order": 0.48, "charge": -0.77, "hydrogen_bonds_accepted": 0}, {"atoms": "Si2–N3", "group": "NH₃", "length_ang": 1.963, "bond_order": 0.44, "charge": -0.76, "hydrogen_bonds_accepted": 0}, {"atoms": "Si2–N4", "group": "NH₂", "length_ang": 1.703, "bond_order": 0.86, "charge": -1.04, "hydrogen_bonds_accepted": 0}, {"atoms": "Si2–F7", "group": "F", "length_ang": 1.659, "bond_order": 0.55, "charge": -0.61, "hydrogen_bonds_accepted": 0}, {"atoms": "Si2–O11", "group": "OH", "length_ang": 1.641, "bond_order": 0.76, "charge": -0.96, "hydrogen_bonds_accepted": 0}]}], "other_minima": [{"point": "intermediate 4", "what": "an adduct", "molecules": "Si₂H₁₀N₃OF + NH₃ + 3 H₂O", "free_energy_at_25_C_kJ_per_mol": {"ωB97M-V": -2.5, "PBE0-D3(BJ)": -4.8, "r²SCAN-D4": -6.8, "LC-ωPBE-D3(BJ)": 0.9, "ωB97M-V in C-PCM": -4.3}, "energy_without_thermal_terms_by_ωB97M-V_kJ_per_mol": -84.1, "centre": "Si2", "centre's_charge": 1.81, "centre's_neighbours": [{"atoms": "Si2–O5", "group": "O(Si), which leaves", "length_ang": 1.674, "bond_order": 0.66, "charge": -1.02, "hydrogen_bonds_accepted": 0}, {"atoms": "Si2–N1", "group": "NH₂", "length_ang": 1.742, "bond_order": 0.76, "charge": -1.01, "hydrogen_bonds_accepted": 1, "angle_from_the_leaving_atom": 120}, {"atoms": "Si2–N3", "group": "NH₂", "length_ang": 1.746, "bond_order": 0.75, "charge": -1.01, "hydrogen_bonds_accepted": 1, "angle_from_the_leaving_atom": 116}, {"atoms": "Si2–N4", "group": "NH₃", "length_ang": 1.981, "bond_order": 0.42, "charge": -0.78, "hydrogen_bonds_accepted": 0, "angle_from_the_leaving_atom": 87}, {"atoms": "Si2–F7", "group": "F", "length_ang": 1.721, "bond_order": 0.48, "charge": -0.64, "hydrogen_bonds_accepted": 0, "angle_from_the_leaving_atom": 93}]}], "ways_into_side_wells": [{"from": "the reactants' complex", "to": "an adduct", "point": "saddle 5", "what": "Between the two ends of its descents, Si2–F7 forms.", "unstable_mode_per_cm": "109i", "that_mode_mostly_changes": ["Si2–F7"], "free_energy_at_25_C_kJ_per_mol": {"ωB97M-V": 56.5, "PBE0-D3(BJ)": 53.4, "r²SCAN-D4": 48.8, "LC-ωPBE-D3(BJ)": 60.0, "ωB97M-V in C-PCM": 56.9}, "energy_without_thermal_terms_by_ωB97M-V_kJ_per_mol": -25.5, "centre": "Si2", "centre's_charge": 1.78, "centre's_neighbours": [{"atoms": "Si2–O5", "group": "O(Si), which leaves", "length_ang": 1.675, "bond_order": 0.66, "charge": -1.02, "hydrogen_bonds_accepted": 0}, {"atoms": "Si2–N1", "group": "NH₂", "length_ang": 1.743, "bond_order": 0.74, "charge": -1.01, "hydrogen_bonds_accepted": 1, "angle_from_the_leaving_atom": 100}, {"atoms": "Si2–N3", "group": "NH₂", "length_ang": 1.745, "bond_order": 0.73, "charge": -1.0, "hydrogen_bonds_accepted": 1, "angle_from_the_leaving_atom": 101}, {"atoms": "Si2–N4", "group": "NH₂", "length_ang": 1.719, "bond_order": 0.81, "charge": -1.05, "hydrogen_bonds_accepted": 0, "angle_from_the_leaving_atom": 102}, {"atoms": "Si2–F7", "group": "F", "length_ang": 2.429, "bond_order": 0.14, "charge": -0.69, "hydrogen_bonds_accepted": 2, "angle_from_the_leaving_atom": 179}]}, {"from": "an adduct", "to": "intermediate 4", "point": "saddle 6", "what": "Between the two ends of its descents, H23 moves from N8 to N3.", "unstable_mode_per_cm": "1086i", "that_mode_mostly_changes": ["N3–H23", "N8–H23"], "free_energy_at_25_C_kJ_per_mol": {"ωB97M-V": 36.5, "PBE0-D3(BJ)": 25.1, "r²SCAN-D4": 20.8, "LC-ωPBE-D3(BJ)": 35.7, "ωB97M-V in C-PCM": 36.6}, "energy_without_thermal_terms_by_ωB97M-V_kJ_per_mol": -37.0, "centre": "Si2", "centre's_charge": 1.8, "centre's_neighbours": [{"atoms": "Si2–O5", "group": "O(Si), which leaves", "length_ang": 1.748, "bond_order": 0.55, "charge": -1.04, "hydrogen_bonds_accepted": 0}, {"atoms": "Si2–N1", "group": "NH₂", "length_ang": 1.758, "bond_order": 0.74, "charge": -0.99, "hydrogen_bonds_accepted": 1, "angle_from_the_leaving_atom": 93}, {"atoms": "Si2–N3", "group": "NH₂", "length_ang": 1.817, "bond_order": 0.61, "charge": -0.89, "hydrogen_bonds_accepted": 1, "angle_from_the_leaving_atom": 91}, {"atoms": "Si2–N4", "group": "NH₂", "length_ang": 1.746, "bond_order": 0.75, "charge": -1.0, "hydrogen_bonds_accepted": 1, "angle_from_the_leaving_atom": 93}, {"atoms": "Si2–F7", "group": "F", "length_ang": 1.786, "bond_order": 0.42, "charge": -0.65, "hydrogen_bonds_accepted": 1, "angle_from_the_leaving_atom": 177}], "other_changing_bonds": [{"atoms": "N3–H23", "length_ang": 1.309, "bond_order": 0.42}, {"atoms": "N8–H23", "length_ang": 1.297, "bond_order": 0.44}]}], "net_reaction": {"about": "That bond's reaction with the neutral reagent, between separate molecules in the continuum with no explicit water, each at 1 mol/L but for water, which is pure. Against eight measured equilibria, ωB97M-V's net reactions are 28 kJ/mol (109%) too favourable for the four in which HF replaces a borate's OH, and 6 (47%) off on average for the rest. Against the NBS tables (Wagman et al., J. Phys. Chem. Ref. Data 11, Suppl. 2, 1982), ωB97M-V in SMD hydrates a lone HF 14 kJ/mol (43%) too weakly, and a water 4 kJ/mol (16%) too strongly, which by itself makes the side with HF too high.", "smiles": "F + N[Si](N)(N)O[SiH3] >> N[Si](N)(N)F + O[SiH3]", "free_energy_at_25_C_kJ_per_mol": {"ωB97M-V": -39.3, "PBE0-D3(BJ)": -36.9, "r²SCAN-D4": -40.5, "LC-ωPBE-D3(BJ)": -37.2, "CCSD(T)": -36.2, "ωB97M-V in C-PCM": -35.8}, "energy_without_thermal_terms_by_ωB97M-V_kJ_per_mol": -28.2}, "other_saddles_or_held_points": {"about": "These are the structures' own B3LYP-D4 energies, with no thermal terms, above the reactants' complex. None is on the paths above.", "list": [{"between": ["the products' complex", "an adduct"], "is_a_saddle": true, "energy_kJ_per_mol": 57.2, "changing_bonds_ang": ["Si–O 2.43"]}]}, "starts_in_the_search": 9524, "series": ["Si–OSiH₃, with OH or NH₂ on the centre, in which what changes is the number of NH₂ groups on the centre", "Si(NH₂)₃ bound to SiH₃ through a bridge, in which what changes is the bridge", "Si(NH₂)₃–OSiH₃ with each etchant"], "structures_ang": {"the separate cluster": ["N 0.515 0.556 1.552", "Si 0.456 -0.465 0.170", "N 1.905 -0.155 -0.669", "N 0.337 -2.172 0.287", "O -0.969 -0.055 -0.574", "Si -1.861 1.277 -0.934", "H 1.341 0.540 2.148", "H -0.322 0.682 2.118", "H 2.292 0.783 -0.733", "H 2.198 -0.735 -1.451", "H 1.093 -2.695 0.724", "H -0.562 -2.594 0.513", "H -2.486 1.834 0.292", "H -1.013 2.325 -1.558", "H -2.925 0.875 -1.884"], "the reactants' complex": ["N 1.003 1.122 0.314", "Si -0.647 0.914 0.709", "N -1.477 0.193 -0.626", "N -0.902 -0.186 2.016", "O -1.176 2.439 1.045", "Si -2.449 3.385 1.470", "F 2.809 -1.159 0.356", "N -0.165 -2.345 -1.214", "O 2.397 -1.503 -2.112", "O 1.415 1.095 -2.542", "O 0.835 -2.448 1.447", "H 1.462 1.957 0.675", "H 1.642 0.315 0.376", "H -2.446 -0.086 -0.462", "H -1.437 0.711 -1.505", "H -0.588 0.119 2.939", "H -1.834 -0.593 2.111", "H -3.428 3.457 0.357", "H -3.124 2.833 2.672", "H -1.937 4.742 1.769", "H 0.113 -2.640 -0.252", "H 1.638 -1.977 1.081", "H 0.708 -2.163 -1.750", "H -0.703 -1.447 -1.112", "H 2.642 -1.385 -1.134", "H 1.219 1.219 -1.582", "H 1.811 0.197 -2.560", "H 3.123 -1.991 -2.524", "H -0.733 -3.063 -1.672", "H 0.231 -1.713 1.711"], "saddle 1": ["N 0.144 -1.439 -2.051", "Si 0.612 -0.337 -0.852", "N 1.407 1.129 -1.252", "N 2.004 -1.270 -0.084", "O -0.355 -0.172 0.448", "Si -1.291 0.823 1.364", "F 2.832 -0.162 2.134", "N -3.582 -0.526 -1.498", "O 2.139 2.263 1.347", "O 1.264 -1.286 3.875", "O -1.366 0.966 -2.044", "H -0.621 -1.232 -2.686", "H 0.245 -2.441 -1.899", "H 2.332 1.040 -1.674", "H -4.042 -0.903 -2.330", "H 1.725 -2.223 0.179", "H 2.362 -0.808 0.815", "H -2.692 0.346 1.316", "H -1.224 2.217 0.868", "H -0.808 0.769 2.764", "H -3.302 -1.328 -0.928", "H 0.463 -0.743 3.900", "H -1.548 1.879 -1.777", "H 0.869 1.811 -1.784", "H 2.426 1.395 1.729", "H 2.807 -1.375 -0.715", "H 1.855 -0.833 3.211", "H 1.860 2.011 0.438", "H -2.216 0.455 -1.849", "H -4.299 -0.027 -0.967"], "intermediate 1": ["N -1.365 -2.061 1.444", "Si -0.354 -1.059 0.472", "N 0.052 -1.379 -1.213", "N 1.173 -2.371 0.956", "O -1.654 0.046 0.047", "Si -3.101 -0.122 -0.694", "F 1.058 2.524 0.113", "N 1.394 1.023 -2.047", "O -1.461 2.742 0.898", "O 3.386 2.708 1.300", "O 0.625 0.084 1.200", "H -2.297 -1.765 1.717", "H -1.040 -2.839 2.009", "H 0.608 -2.200 -1.444", "H -0.716 -1.321 -1.881", "H 1.367 -2.350 1.961", "H 2.046 -2.105 0.493", "H -3.616 1.224 -1.050", "H -4.097 -0.786 0.189", "H -2.981 -0.930 -1.938", "H 2.388 0.885 -2.255", "H 3.425 1.943 1.893", "H 0.933 1.405 -2.878", "H 0.948 0.093 -1.788", "H 1.285 1.691 -1.232", "H 0.989 -3.348 0.709", "H 2.496 2.640 0.863", "H -1.620 1.796 0.696", "H -0.516 2.839 0.628", "H 0.647 0.994 0.831"], "saddle 2": ["N -1.447 -2.104 1.318", "Si -0.291 -1.107 0.541", "N 0.253 -1.391 -1.172", "N 1.095 -2.498 1.123", "O -1.477 0.056 0.014", "Si -2.778 0.131 -0.970", "F 0.912 2.444 0.400", "N 1.023 0.953 -2.021", "O -1.478 2.525 1.503", "O 3.437 3.013 0.607", "O 0.718 -0.023 1.285", "H -2.412 -1.810 1.429", "H -1.240 -2.941 1.855", "H 0.994 -2.080 -1.318", "H -0.512 -1.661 -1.797", "H 1.162 -2.531 2.145", "H 2.033 -2.261 0.788", "H -3.010 1.542 -1.365", "H -3.998 -0.379 -0.290", "H -2.562 -0.682 -2.199", "H 1.965 0.965 -2.418", "H 3.732 2.641 1.451", "H 0.383 1.313 -2.733", "H 0.658 -0.267 -1.622", "H 1.001 1.596 -1.208", "H 0.897 -3.453 0.809", "H 2.466 2.793 0.556", "H -1.657 1.622 1.178", "H -0.572 2.673 1.133", "H 0.703 0.920 0.976"], "intermediate 2": ["N 1.314 0.167 1.823", "Si 0.368 0.994 0.639", "N -0.843 -0.539 0.545", "N 1.606 2.536 0.757", "O -0.882 1.976 1.128", "Si -2.058 2.979 0.589", "F 0.290 -2.923 -0.299", "N 0.005 -1.098 -2.556", "O 2.667 -1.908 0.195", "O -1.993 -4.094 -0.652", "O 0.685 0.963 -0.973", "H 1.996 0.663 2.392", "H 0.907 -0.594 2.364", "H -0.390 -1.440 0.269", "H -1.308 -0.702 1.443", "H 1.621 2.973 1.684", "H 2.573 2.283 0.528", "H -1.467 4.135 -0.132", "H -2.973 2.259 -0.334", "H -2.824 3.469 1.758", "H 0.119 -1.918 -1.946", "H -1.108 -3.647 -0.534", "H -0.945 -1.124 -2.934", "H -1.595 -0.376 -0.130", "H 2.378 -1.146 0.741", "H 1.338 3.268 0.093", "H -2.310 -3.791 -1.515", "H 1.806 -2.353 -0.022", "H 0.383 0.196 -1.571", "H 0.642 -1.207 -3.348"], "saddle 3": ["N -0.536 -1.723 -0.349", "Si -1.282 0.103 -0.183", "N -2.861 -0.211 -0.811", "N -1.575 2.012 0.192", "O -1.367 -0.160 1.467", "Si -0.453 -0.171 2.825", "F 1.149 0.670 0.606", "N 2.374 -1.484 -2.718", "O 1.117 3.175 1.107", "O 2.518 -1.496 0.081", "O -0.370 0.547 -1.530", "H -1.037 -2.395 0.237", "H 0.461 -1.779 -0.092", "H 2.517 -1.499 -0.916", "H -2.923 -0.489 -1.789", "H -2.309 2.149 0.891", "H -1.870 2.506 -0.655", "H -1.359 -0.616 3.918", "H 0.667 -1.139 2.752", "H 0.053 1.174 3.188", "H 1.471 -1.874 -3.001", "H 2.089 -0.636 0.324", "H -0.601 -2.056 -1.315", "H -3.473 -0.804 -0.254", "H 1.093 3.285 2.068", "H -0.733 2.497 0.540", "H 0.534 0.759 -1.241", "H 1.217 2.189 0.961", "H 3.091 -2.007 -3.226", "H 2.401 -0.527 -3.077"], "intermediate 3": ["N -1.639 -0.098 -1.090", "Si -0.407 -0.965 -0.096", "N -1.652 -2.439 0.373", "N 1.012 0.361 -0.437", "O 0.131 -1.889 -1.479", "Si 1.206 -3.096 -1.664", "F 0.769 -1.789 0.898", "N 1.834 3.277 1.743", "O -0.873 2.706 1.373", "O -1.021 2.565 -1.448", "O -0.922 -0.056 1.315", "H -1.276 1.590 -1.417", "H -2.516 0.064 -0.595", "H -2.070 -2.860 -0.461", "H -1.188 -3.194 0.887", "H 0.626 1.243 -0.790", "H 1.534 0.580 0.414", "H 2.600 -2.676 -1.351", "H 0.886 -4.283 -0.825", "H 1.177 -3.529 -3.087", "H 2.021 4.099 2.322", "H -0.991 2.797 -0.493", "H -1.869 -0.582 -1.958", "H -2.421 -2.109 0.961", "H 0.093 2.915 1.520", "H 1.692 0.037 -1.129", "H -0.443 -0.317 2.113", "H -0.914 1.718 1.367", "H 2.303 3.439 0.848", "H 2.319 2.493 2.187"], "saddle 4": ["N 0.482 1.128 -1.380", "Si -0.618 -0.446 -1.162", "N -1.816 -1.548 -0.142", "N -0.665 -1.077 -2.761", "O -0.857 0.681 1.370", "Si -2.093 1.680 1.629", "F -1.919 0.612 -1.280", "N 3.273 -0.539 -0.552", "O -0.002 -1.256 2.940", "O 1.476 1.833 1.334", "O 0.629 -1.261 -0.415", "H 1.262 0.936 -2.016", "H 0.897 1.459 -0.491", "H -2.773 -1.561 -0.507", "H -1.490 -2.515 -0.069", "H -1.487 -0.949 -3.347", "H 0.585 1.365 1.435", "H -2.037 2.921 0.794", "H -3.423 1.048 1.359", "H -2.158 2.156 3.049", "H 3.843 -1.323 -0.881", "H 2.137 1.187 1.620", "H -0.041 1.909 -1.783", "H -1.844 -1.155 0.806", "H -0.345 -0.510 2.360", "H -0.195 -1.953 -2.971", "H 1.578 -0.948 -0.495", "H 0.483 -1.826 2.326", "H 3.501 0.257 -1.153", "H 3.615 -0.303 0.382"], "the products' complex": ["N 1.349 0.062 -0.756", "Si 0.122 -1.404 -0.960", "N -1.009 -3.001 -1.115", "N 0.317 -1.378 -2.652", "O -0.308 0.950 1.741", "Si -0.136 2.553 1.698", "F 1.128 -2.328 -0.018", "N 0.189 2.356 -2.074", "O -2.081 -0.110 3.438", "O 1.445 -0.854 2.684", "O -1.070 -0.672 -0.103", "H 1.462 0.320 0.229", "H 0.990 0.923 -1.251", "H -0.547 -3.788 -1.582", "H -1.290 -3.333 -0.188", "H -0.141 -2.017 -3.294", "H 1.462 -1.501 1.961", "H -0.289 3.179 3.048", "H 1.209 2.972 1.194", "H -1.139 3.219 0.810", "H 0.549 3.260 -1.761", "H 0.810 -0.153 2.366", "H 2.285 -0.142 -1.119", "H -1.876 -2.817 -1.630", "H -1.413 0.295 2.814", "H 0.861 -0.675 -3.144", "H -0.799 0.029 0.582", "H -1.552 -0.644 4.047", "H 0.286 2.338 -3.091", "H -0.815 2.360 -1.876"], "intermediate 4": ["N 1.030 -1.244 2.250", "Si 0.018 -0.889 0.878", "N -0.061 -1.901 -0.543", "N 1.537 0.079 0.051", "O -0.822 0.558 0.802", "Si -2.359 1.006 1.161", "F -1.313 -1.721 1.584", "N -0.095 3.579 -1.007", "O 0.611 1.323 -2.462", "O -1.576 -0.462 -2.421", "O 2.510 -3.572 1.538", "H 1.807 -0.628 2.483", "H 0.558 -1.534 3.105", "H 0.780 -2.043 -1.100", "H -0.539 -2.794 -0.427", "H 1.275 0.475 -0.872", "H 1.829 0.874 0.626", "H -3.358 0.209 0.407", "H -2.640 0.879 2.614", "H -2.503 2.432 0.776", "H 0.092 4.472 -1.469", "H 0.428 3.590 -0.128", "H -1.085 3.582 -0.754", "H -1.085 -1.030 -1.762", "H 2.130 -3.876 0.700", "H 2.370 -0.501 -0.090", "H -1.645 -1.006 -3.220", "H -0.195 0.766 -2.529", "H 1.976 -2.768 1.774", "H 0.326 2.145 -1.966"], "saddle 5": ["N 0.238 -1.510 1.744", "Si 0.687 -0.195 0.690", "N 0.104 -0.353 -0.947", "N 0.722 1.418 1.282", "O 2.317 -0.523 0.480", "Si 3.632 -0.005 -0.342", "F -1.681 0.259 0.983", "N -2.125 2.410 -0.406", "O -0.778 -3.632 0.273", "O -3.037 -1.867 0.196", "O 0.113 2.127 -2.158", "H 0.988 -1.825 2.361", "H -0.596 -1.335 2.303", "H -0.890 -0.558 -1.036", "H 0.622 -1.040 -1.497", "H 1.577 1.724 1.742", "H -0.096 1.787 1.756", "H 3.399 -0.068 -1.809", "H 4.777 -0.880 0.004", "H 3.968 1.397 0.021", "H -1.994 1.528 0.189", "H -2.079 3.244 0.188", "H -1.362 2.445 -1.117", "H -3.035 2.391 -0.877", "H -0.333 -3.645 -0.588", "H -0.329 -2.893 0.782", "H -2.558 -1.055 0.503", "H -2.333 -2.548 0.157", "H -0.105 2.003 -3.094", "H 0.188 1.198 -1.779"], "saddle 6": ["N -1.023 0.580 0.682", "Si -0.254 -0.977 0.407", "N 0.887 -1.148 -0.996", "N -0.712 -2.397 1.314", "O 1.076 -0.619 1.484", "Si 2.169 0.534 1.812", "F -1.561 -1.326 -0.757", "N 1.670 1.007 -2.233", "O -2.551 -1.542 3.278", "O -1.828 0.503 -2.823", "O -0.606 2.535 -1.230", "H -2.030 0.598 0.527", "H -0.822 1.021 1.578", "H 0.503 -1.728 -1.745", "H 1.771 -1.575 -0.708", "H 0.008 -2.821 1.895", "H -1.238 -3.118 0.825", "H 3.121 0.035 2.838", "H 1.528 1.771 2.342", "H 2.950 0.919 0.603", "H 1.050 1.792 -1.994", "H 1.641 0.869 -3.247", "H 1.265 -0.051 -1.602", "H 2.628 1.253 -1.973", "H -2.706 -0.602 3.103", "H -1.903 -1.822 2.573", "H -1.453 1.296 -2.387", "H -1.773 -0.185 -2.129", "H -1.096 3.324 -0.953", "H -0.711 1.871 -0.483"]}, "run_times": ["search by a learned potential (OrbMol-v2) plus a model of solvation (30 atoms): 693 s on 32 vCPUs (AMD EPYC).", "convergence of saddles, with the descents to their ends, by B3LYP-D4 in C-PCM water, in PySCF, 7 runs (30 atoms): 402 to 1,034 s each on 8 vCPUs (AMD EPYC, Intel Xeon).", "relaxation of the lowest candidates by B3LYP-D4 in C-PCM water, in PySCF, 6 runs (30 atoms): 384 to 705 s each on 8 vCPUs (AMD EPYC, Intel Xeon).", "vibrations by B3LYP-D4 in C-PCM water, in PySCF, 12 runs (30 atoms): 488 to 1,108 s each on 32 vCPUs (AMD EPYC, Intel Xeon).", "def2-TZVPD single points in PySCF, in four functionals in SMD water, and in ωB97M-V also in C-PCM and a vacuum, 18 runs (2 to 30 atoms): 11 to 1,361 s each on 4 vCPUs (AMD EPYC, Intel Xeon).", "search by a learned potential (OrbMol-v2) plus a model of solvation, 4 runs (11 to 15 atoms): 122 to 397 s each on 16 vCPUs (AMD EPYC).", "relaxation of the lowest candidates by B3LYP-D4 in C-PCM water, in PySCF, 9 runs (2 to 15 atoms): 12 to 290 s each on 4 vCPUs (AMD EPYC, Intel Xeon).", "vibrations by B3LYP-D4 in C-PCM water, in PySCF (15 atoms): 116 s on 16 vCPUs (AMD EPYC).", "vibrations by B3LYP-D4 in C-PCM water, in PySCF, 4 runs (2 to 15 atoms): 7 to 250 s each on 4 vCPUs (AMD EPYC).", "search by a learned potential (OrbMol-v2) plus a model of solvation, 2 runs (2 to 6 atoms): 11 to 18 s each on 4 vCPUs (AMD EPYC)."]}